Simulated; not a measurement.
{"formula": "Mg4Ag2Al", "space_group": "R-3m", "property": "plasma frequency and Fermi velocity", "method": {"name": "r²SCAN", "program": "The DFT code and BoltzTraP2 26.3.1", "known_error": "In our tests on 28 metals, its plasma frequencies missed the measured ones by 13% in the median and were mostly too high, most of all in the magnets Fe and FeSn, at 1.7 and 2.6 times the measured."}, "notes": ["BoltzTraP2 interpolated the bands from 396 irreducible k-points. The sums over the Fermi surface are at 300 K, without spin–orbit coupling. The plasma frequency is Drude's, unscreened. All electrons are taken to have one mean free path λ, which isn't calculated. Correlations that make electrons heavier are left out."], "structure": {"cell": {"a": 4.651, "c": 22.248}, "sites": [["Mg", "6c", 0, 0, 0.1309], ["Mg", "6c", 0, 0, 0.3858], ["Ag", "6c", 0, 0, 0.2562], ["Al", "3a", 0, 0, 0]], "relaxed_in": "r²SCAN", "starting_structure": "a calculated one from the Alexandria database"}, "values": {"plasma_frequency_eV": 6.7, "rms_fermi_velocity_1e5_m_per_s": 10.4, "resistivity_times_mean_free_path_1e-16_ohm_m2": 11.8, "lowest_plasma_frequency_eV": 6.3, "highest_plasma_frequency_eV": 6.9, "resistivity_times_mean_free_path_along_best_axis_1e-16_ohm_m2": 11.1, "resistivity_times_mean_free_path_along_worst_axis_1e-16_ohm_m2": 13.4}, "ground_state": {"method": "r²SCAN", "program": "dft", "energy_above_hull_meV_per_atom": 82, "magnetic_order": "none"}, "notes_on_the_results": {"notes": ["The plasma frequency is 6.90 eV in the ab plane and 6.30 along c, with a root mean square of 6.70. On their own k-mesh, these sums have 0.32 states per eV and atom at the Fermi level.", "The resistivity times λ is 11.1 × 10⁻¹⁶ Ω m² in the ab plane and 13.4 along c, with a harmonic mean of 11.8."]}, "run_times": {"this_property": ["r²SCAN single point with band energies, 2 runs (7 atoms, 392 k-points): 7 s (bands at 58 k-points) and 10 s (bands at 144 k-points) on 4 vCPUs (AMD EPYC).", "r²SCAN single point with band energies, 3 runs (7 atoms, 392 k-points): from 10 s to 12 s (both of those: bands at 320 k-points) on 16 vCPUs (AMD EPYC), summing to 32 s.", "BoltzTraP2, band interpolation and Boltzmann transport, 3 runs (7 atoms, 6 bands): from 15 s (144 irreducible k-points) to 16 s (396 irreducible k-points) on 4 vCPUs (AMD EPYC), summing to 47 s.", "Together these used 13 vCPU-minutes."]}}